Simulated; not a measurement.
{"series": "Sn in silicides, on a metal's site", "what_changes": "the host", "about": "These values are gathered from the members' own records, and the series may have further members that aren't given here. A pair of members is compared in the methods that have both. The methods disagree on it if two put it in opposite orders, each by more than any stated margin, and it's otherwise too close to tell if one is within that margin. Signs are counted likewise. A percentage is null where the mean size is within the margin. Agreement between methods doesn't show that they're right.", "quantities": [{"quantity": "the solution energy from the guest's element, with the replaced atom going to its own pure element, in eV", "methods_and_checks": [{"for": ["C49 TiSi₂ (Ti site)", "TiSi (Ti site)", "TiSi₂ (Ti site)", "Ti₅Si₃ (Ti site)", "CoSi₂ (Co site)", "NiSi (Ni site)", "NiSi₂ (Ni site)", "Ni₂Si (Ni site)", "Ni₃Si (Ni site)", "ZrSi₂ (Zr site)", "NbSi₂ (Nb site)", "MoSi₂ (Mo site)", "Mo₃Si (Mo site)", "CsCl-type RuSi (Ru site)", "RhSi (Rh site)", "Pd₂Si (Pd site)", "TaSi₂ (Ta site)", "WSi₂ (W site)", "IrSi (Ir site)"], "about": "Calculated in the DFT code at 0 K, at r²SCAN's structures, which began from a learned potential's search. The other methods are single points. These solution energies haven't been checked against measurements."}, {"for": ["VSi₂ (V site)", "CoSi (Co site)"], "about": "The other methods are single points. These solution energies haven't been checked against measurements."}], "members": [{"member": "C49 TiSi₂ (Ti site)", "r²SCAN": 6.49, "PBEsol": 6.13, "RPBE": 5.75, "optB86b-vdW": 5.96}, {"member": "TiSi (Ti site)", "r²SCAN": 4.91, "PBEsol": 4.61, "RPBE": 4.54, "optB86b-vdW": 4.65}, {"member": "TiSi₂ (Ti site)", "r²SCAN": 4.85, "PBEsol": 4.62, "RPBE": 4.54, "optB86b-vdW": 4.59}, {"member": "Ti₅Si₃ (Ti site)", "r²SCAN": 2.18, "PBEsol": 1.97, "RPBE": 2.11, "optB86b-vdW": 2.05}, {"member": "VSi₂ (V site)"}, {"member": "CoSi (Co site)"}, {"member": "CoSi₂ (Co site)", "r²SCAN": 3.87, "PBEsol": 4.06, "RPBE": 3.82, "optB86b-vdW": 3.99}, {"member": "NiSi (Ni site)", "r²SCAN": 4.48, "PBEsol": 4.37, "RPBE": 4.19, "optB86b-vdW": 4.32}, {"member": "NiSi₂ (Ni site)", "r²SCAN": 5.75, "PBEsol": 5.32, "RPBE": 4.8, "optB86b-vdW": 4.97}, {"member": "Ni₂Si (Ni site)", "r²SCAN": 3.57, "PBEsol": 3.48, "RPBE": 3.35, "optB86b-vdW": 3.46}, {"member": "Ni₃Si (Ni site)", "r²SCAN": 1.97, "PBEsol": 1.89, "RPBE": 1.81, "optB86b-vdW": 1.85}, {"member": "ZrSi₂ (Zr site)", "r²SCAN": 5.22, "PBEsol": 5.11, "RPBE": 4.8, "optB86b-vdW": 4.94}, {"member": "NbSi₂ (Nb site)", "r²SCAN": 5.5, "PBEsol": 5.07, "RPBE": 5.1, "optB86b-vdW": 5.07}, {"member": "MoSi₂ (Mo site)", "note": "Its own record lists a doubt.", "r²SCAN": 6.41, "PBEsol": 5.94, "RPBE": 5.89, "optB86b-vdW": 5.87}, {"member": "Mo₃Si (Mo site)", "r²SCAN": 3.31, "PBEsol": 3.23, "RPBE": 3.22, "optB86b-vdW": 3.27}, {"member": "CsCl-type RuSi (Ru site)", "note": "Its own record lists a doubt.", "r²SCAN": 6.35, "PBEsol": 5.83, "RPBE": 5.71, "optB86b-vdW": 5.77}, {"member": "RhSi (Rh site)", "r²SCAN": 3.43, "PBEsol": 3.47, "RPBE": 3.28, "optB86b-vdW": 3.26}, {"member": "Pd₂Si (Pd site)", "r²SCAN": 1.4, "PBEsol": 1.57, "RPBE": 1.26, "optB86b-vdW": 1.49}, {"member": "TaSi₂ (Ta site)", "r²SCAN": 5.82, "PBEsol": 5.34, "RPBE": 5.33, "optB86b-vdW": 5.33}, {"member": "WSi₂ (W site)", "note": "Its own record lists a doubt.", "r²SCAN": 6.39, "PBEsol": 5.98, "RPBE": 5.86, "optB86b-vdW": 5.87}, {"member": "IrSi (Ir site)", "r²SCAN": 2.21, "PBEsol": 2.32, "RPBE": 2.12, "optB86b-vdW": 2.04}]}, {"quantity": "the migration barrier of the guest and a vacancy as a pair, along the easiest direction, in eV"}, {"quantity": "the activation energy at a fixed concentration of vacancies, in eV"}, {"quantity": "the binding energy of the lowest pair of the guest and a vacancy, positive where they attract, in eV"}]}